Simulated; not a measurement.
{"formula": "CoCrN2", "space_group": "I-42d", "property": "electric field gradients and quadrupole couplings", "method": {"name": "r²SCAN", "program": "dft", "known_error": "In our tests on 74 crystals, none a known magnet or with a U, 83 quadrupole couplings lay typically 10% from the measured ones, but small ones can be far off, and in four salts with nearly degenerate d orbitals Fe's Mössbauer splittings were mostly 1.6 to 3 times too large."}, "notes": ["The gradients are for atoms at rest. Vzz is the tensor's principal value of largest size. A coupling is the size of eQVzz/h, for the isotope's tabulated quadrupole moment Q (Stone, IAEA, INDC(NDS)-0833, 2021).", "The gradients are those of the magnetic state, whose order, uneven filling of the orbitals or slight distortion can give a site a gradient or an asymmetry that the structure's symmetry forbids. Where it makes a site's atoms differ, the largest is given. An NQR line leaves out the hyperfine field of that order, which would split it.", "The remaining notes are on the crystal's structure and ground state.", "r²SCAN can give a metal moments that are too large, or that the real one lacks, and can choose the wrong order.", "r²SCAN puts the magnetic metals Cr, Fe and Co too low in energy beside many of their compounds, so this crystal's energy above the hull may be too high."], "caution": "Some of these results are doubtful; see the notes after them.", "structure": {"cell": {"a": 4.368, "c": 8.703}, "sites": [["Co", "4a", 0, 0, 0], ["Cr", "4b", 0, 0, 0.5], ["N", "8d", 0.2703, 0.25, 0.125]], "relaxed_in": "r²SCAN", "starting_structure": "a calculated one from the Alexandria database"}, "values": {"sites": {"Co": {"Vzz_1e21_V_per_m2": 1.18, "asymmetry": 0.0, "Vzz_axis": "along c", "isotope": "59Co", "quadrupole_coupling_size_MHz": 12.0, "highest_NQR_line_MHz": 2.58}, "Cr": {"Vzz_1e21_V_per_m2": -1.45, "asymmetry": 0.0, "isotope": "53Cr", "quadrupole_coupling_size_MHz": 5.27, "highest_NQR_line_MHz": 2.64}, "N": {"Vzz_1e21_V_per_m2": -0.33, "asymmetry": 0.46, "isotope": "14N", "quadrupole_coupling_size_MHz": 0.161, "highest_NQR_line_MHz": 0.139}}}, "ground_state": {"method": "r²SCAN", "program": "dft", "energy_above_hull_meV_per_atom": 78, "magnetic_order": "ferrimagnetic"}, "notes_on_the_results": {"notes": ["By Löwdin's projections, Co's d orbitals hold 7.47 electrons, and dxy + dx²−y² − (dxz + dyz)/2 − dz² is 0.00, with z along the axis of Vzz. These counts move charge from anions to cations, so they compare only between sites with like neighbours, and to about 0.03 electron. A positive imbalance makes Vzz more positive, but uneven p orbitals, which aren't counted, often outweigh it.", "At Cr and N, a coarser mesh of k-points may change the gradient by up to a quarter, or by 0.04 × 10²¹ V/m² where it is small.", "The remaining notes are on the crystal's structure and ground state.", "The ground state's bands, in r²SCAN, touch or overlap only slightly, and that functional can close a real gap."]}, "run_times": {"this_property": ["r²SCAN single point with electric field gradients, 2 runs (8 atoms, spin-polarised): 50 s (2,304 k-points) and 90 s (4,800 k-points) on 16 vCPUs (AMD EPYC).", "r²SCAN single point (8 atoms, 1,024 k-points, spin-polarised): 78 s on 4 vCPUs (AMD EPYC).", "Together these used 43 vCPU-minutes."]}}